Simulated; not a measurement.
{"step": "SiHCl3* → SiCl3* + H*", "face": "Mo(110)", "about": "Part of a network of reactions for the thermal atomic layer deposition of Mo on itself. The slab was cut from the crystal at rev-vdW-DF2's lattice (a = 3.149 Å), and is 6.7 Å thick, with its lowest 50% of atoms held. In rev-vdW-DF2's tests of this slab with Cl, CO and an adatom, a finer k-mesh than the energies' moved an energy of adsorption by up to 0.03 eV (1.5%), a wider cell (where the site was the same) by 0.02 eV (0.8%), and more held layers by 0.02 eV (0.9%), where the percentages are of those energies' mean size. ", "method": "Plane-wave PAW DFT in our DFT code. rev-vdW-DF2 made the structures and vibrations, from starts that learned potentials proposed, and r²SCAN+rVV10, optB88-vdW and RPBE are single points on those structures. optB88-vdW is close kin to rev-vdW-DF2, so their agreement shows little, and RPBE has no dispersion, so it binds large fragments too weakly. A star marks what is adsorbed. Each fragment is alone in its cell on a clean face, where a film that grows is crowded and rough. Energies are electronic, with no zero-point energy unless they say so. The slab is Mo64, with its lowest 32 atoms held, in a cell of 1.12 nm² by 25 Å, with a dipole correction. Its k-mesh is 2×2 shifted for structures and 3×3 for energies, which are extrapolated from a Gaussian smearing of 0.2 eV. Each energy had a search for lower electronic states. rev-vdW-DF2's also tested for a magnet, and the other methods have spin only where it found one. Wavenumbers are with the slab held still, so by the reduced mass the stretch of a bond to one of its atoms is too low, by up to about half where that atom is much the lighter. Reactants and products are each at their lowest found, and apart, from runs that aren't among those timed here. For a metal complex that any cycle doses, a whole silane, H2, O2, O3 and N2O, that is only among the forms in which it lands from the gas. Free molecules and solids were relaxed in rev-vdW-DF2 too, in cells and meshes of their own, and each method has one cutoff for them and the slab. Atoms count as bonded within 1.22 times the sum of their covalent radii plus 0.1 Å, and hollows of different stacking aren't told apart.", "search": "The learned potential PET-MAD began 18 scans and 40 guesses with the bonds half made, and refined the lowest, which it also tried at 24 other places. Another learned potential climbed from 32 copies of the lowest tops. DFT tried 2 of the lowest paths, and a lower one may exist. Moves between sites and conformers are taken to be faster than the step. One calculator jumped between all these structures, which is the likely cause of any warning on its trajectory's energy.", "known_errors": ["Against 15 barriers of small molecules on Ru, Rh, Ir and NiAl, derived from measurements (three are those of functionals that match molecular beams, one of them RPBE), the mean absolute error was 0.41 eV (46% of the mean size) in rev-vdW-DF2, 0.50 (55%) in r²SCAN+rVV10, 0.35 (39%) in optB88-vdW and 0.16 (18%) in RPBE. On average rev-vdW-DF2 put the 7 from the gas 0.56 eV (77%) too low, the 5 splittings on the surface 0.29 eV (31%) too low and the 3 recombinations 0.28 eV (22%) too high. In rev-vdW-DF2, 29 differences between them of over 0.2 eV (0.87 on average) were 58% off, and 86% had the right sign. So rev-vdW-DF2 missed our pass mark (0.2 eV and 25%, with differences under 50% off and 85% right in sign). RPBE met it. Trends between faces are barely tested. No measured case had a halogen, a precursor or a large ligand, or was on Mo or a silicide.", "A random 162 steps were searched again on PET-MAD alone, about three times as hard and from another seed. In rev-vdW-DF2 its top was over 0.1 eV lower (about 14% of a typical barrier) in 24, and that much higher in 11. Only 10 of the lower ones were converged saddles that lead to the products, and those were at most 0.5 eV lower.", "As a test of the program alone, VASP made r²SCAN+rVV10 single points on the same structures for 1099 steps of smaller fragments without spin. Its barriers differed from our DFT code's by a mean 0.004 eV (0.6% of their mean size), and by at most 0.03."], "outcome": "The top is a saddle that was converged on DFT's forces, with a negative curvature along its mode. DFT relaxations from its two sides gave the structures before and after it. Those could stop at 0.05 eV/Å, so either may be a shelf and no true minimum. The saddle's mode hardly changes the reacting Si–H distance, so it's mainly another motion, such as a turn, a slide or an approach to the slab.", "top_above_the_reactants_eV": {"rev-vdW-DF2": 0.14, "r²SCAN+rVV10": 0.18, "optB88-vdW": 0.12, "RPBE": -0.18, "range": "0.36 eV, 232% of their mean size (0.06 eV without RPBE)"}, "top_above_the_free_molecule_eV": {"rev-vdW-DF2": -0.48, "r²SCAN+rVV10": -0.57, "optB88-vdW": -0.54, "RPBE": 0.38, "range": "0.95 eV, 193% of their mean size (0.09 eV without RPBE)", "signs": "differ, but only by RPBE's"}, "reaction_energy_eV": {"rev-vdW-DF2": -2.13, "r²SCAN+rVV10": -2.22, "optB88-vdW": -2.04, "RPBE": -2.18, "range": "0.18 eV, 8% of their mean size (0.18 eV without RPBE)", "signs": "agree"}, "rates": {"about": "By transition-state theory, at kT/h over the highest in free energy of the top and the two sides, with no tunnelling, diffusion or count of equivalent paths. Where two fragments meet, a constant is per site, and is to be multiplied by both coverages. The adsorbate's atoms vibrate harmonically on a rigid slab, with imaginary modes and those under 50 cm⁻¹ raised to that, which understates the entropy of what is loosely bound.", "°C": [200, 300, 400], "forward": {"rev-vdW-DF2_zero_point_change_to_the_top_eV": 0.0, "rev-vdW-DF2_prefactor_over_the_top_at_300_°C_per_s": "2.2e+12", "log10_rate_constant_per_s": {"rev-vdW-DF2": [10.8, 11.1, 11.3], "r²SCAN+rVV10": [10.4, 10.8, 11.0], "optB88-vdW": [11.0, 11.3, 11.4], "RPBE": [13.0, 13.1, 13.1], "range": [2.6, 2.3, 2.1], "range_without_RPBE": [0.6, 0.5, 0.4]}}, "backward": {"rev-vdW-DF2_zero_point_change_to_the_top_eV": 0.06, "rev-vdW-DF2_prefactor_over_the_top_at_300_°C_per_s": "5.4e+12", "log10_rate_constant_per_s": {"rev-vdW-DF2": [-12.1, -7.8, -4.7], "r²SCAN+rVV10": [-13.5, -8.9, -5.7], "optB88-vdW": [-10.9, -6.8, -3.9], "RPBE": [-10.5, -6.3, -3.3], "range": [3.0, 2.6, 2.4], "range_without_RPBE": [2.6, 2.1, 1.8]}}, "from_the_gas": {"about": "Of an ideal gas that is trapped at every collision, and then either leaves or takes this step, on 15 sites a nm².", "collisions_per_site_and_s_at_10_Pa": [6900.0, 6300.0, 5800.0], "log10_chance_per_collision": {"rev-vdW-DF2": [-0.1, -0.4, -0.7], "r²SCAN+rVV10": [0.0, -0.1, -0.3], "optB88-vdW": [0.0, -0.1, -0.4], "RPBE": [-9.8, -8.5, -7.5], "range": [9.8, 8.4, 7.2], "range_without_RPBE": [0.1, 0.3, 0.4]}}}, "in_rev-vdW-DF2": {"apart": {"SiHCl3*": "Cl to 1 Mo (×3)", "SiCl3*": "Cl to 1 Mo (×2); Si to 3 Mo", "H*": "H to 3 Mo"}, "along_the_path": {"before": {"eV_against_the_top_on_the_structures_mesh": -0.15, "parting_Si2–H3_Å": 1.48, "bonded": "Cl to 1 Mo (×3)"}, "top": {"eV_against_the_top_on_the_structures_mesh": 0.0, "parting_Si2–H3_Å": 1.48, "bonded": "Cl to 1 Mo (×2)"}, "after": {"eV_against_the_top_on_the_structures_mesh": -2.33, "parting_Si2–H3_Å": 2.92, "bonded": "Cl to 1 Mo (×2); Si to 3 Mo; H to 3 Mo"}}, "at_the_top": {"bonds_to_the_slab_Å": {"Cl1–Mo(s)": [2.75], "Cl5–Mo(s)": [2.75]}, "own_bonds_Å": {"Cl1–Si2": 2.08, "Si2–H3": 1.48, "Si2–Cl4": 2.04, "Si2–Cl5": 2.08}, "bader_charge_e": -0.1, "bader_charges_e": {"Cl1": -0.76, "Si2": 2.74, "H3": -0.6, "Cl4": -0.72, "Cl5": -0.76}, "work_function_eV": {"clean": 4.84, "with_it": 4.04}, "d_band_centre_of_the_bonded_atoms_when_clean_eV": -0.21, "largest_move_of_a_slab_atom_Å": 0.06, "wavenumbers_cm-1": "31i 25 27 38 66 94 165 169 218 415 496 561 713 747 2222", "structure_Å": "Cl1 0.00 0.00 2.80; Si2 -1.11 -1.31 3.97; H3 -2.10 -0.53 4.75; Cl4 0.15 -2.32 5.21; Cl5 -2.14 -2.69 2.80; Mo(s) -0.16 -0.05 0.06; Mo(s) -1.98 -2.62 0.06"}}, "notes": ["SiHCl3* is taken as it lands from the gas, with no full bond from its Si to the slab. A form with one may be much lower, and may be the one in which it lands on another face.", "In RPBE the reactant lies above the free molecule at this structure, so that method's rates here mean little.", "In RPBE the top lies below the reactants or the products, so the barrier is only the rise to the higher of those."], "doubts": ["Some of these results are doubtful; see the notes after them."], "notes_on_the_results": {"doubts": ["On PET-MAD the molecule broke as it landed in 57 of 112 tries, so it probably also has a faster way to split than this one."]}, "run_times": ["a search for a fragment's poses with the learned potential PET-MAD (69 atoms): 430 s on 16 vCPUs (AMD EPYC).", "a search for a step's saddles with the learned potential PET-MAD (69 atoms): 1,050 s on 16 vCPUs (AMD EPYC).", "rev-vdW-DF2 search for a saddle and its ends in our DFT code, with the learned potential PET-MAD choosing the steps, 2 runs (69 atoms): 1,039 to 1,079 s each on 16 vCPUs (AMD EPYC).", "rev-vdW-DF2 relaxation of a slab in our DFT code (64 atoms): 29 s on 16 vCPUs (AMD EPYC).", "rev-vdW-DF2 single point on a slab in our DFT code, with a search for lower electronic states, 3 runs (64 to 69 atoms): 20 to 419 s each on 16 vCPUs (AMD EPYC).", "r²SCAN+rVV10 single point on a slab in our DFT code, with a search for lower electronic states, 2 runs (64 to 69 atoms): 166 to 262 s each on 16 vCPUs (AMD EPYC).", "optB88-vdW single point on a slab in our DFT code, with a search for lower electronic states, 2 runs (64 to 69 atoms): 41 to 78 s each on 16 vCPUs (AMD EPYC).", "RPBE single point on a slab in our DFT code, with a search for lower electronic states, 2 runs (64 to 69 atoms): 45 to 63 s each on 16 vCPUs (AMD EPYC).", "searches for saddles and their ends with a learned potential, and not DFT (69 atoms): 21 s on one shared H100.", "rev-vdW-DF2 force constants of an adsorbate by finite differences in our DFT code (69 atoms): 521 s on 16 vCPUs (AMD EPYC)."]}